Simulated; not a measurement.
{"subject": "Diffusion of one Ag adatom on Co(0001)", "series": ["Adatoms on Co(0001), in which the adatom changes", "Ag adatoms on metals' close-packed faces, in which the substrate's metal changes"], "substrate": "The cell has Co₆₄ and one adatom, in 10.06 × 10.06 Å at 60°, and is 22.0 Å high. It was cut from the hcp crystal (a = 2.516 Å in RPBE, and r²SCAN+rVV10's c/a of 1.626), with close-packed rows along x, and its lowest 32 atoms are held. In RPBE the slab's moments of over 0.3 μB are all parallel. The clean slab was relaxed in each semilocal method, also from one random shake, which found nothing lower by over 0.02 eV. No other reconstruction was tried, whatever the real face does.", "method": {"RPBE": "Plane-wave PAW in the DFT code, with a cutoff of 420 eV (the middle of a smooth one), 3 × 3 k-points centred on Γ, Gaussian smearing of 0.15 eV extrapolated to zero, and a dipole correction. Spin is collinear, with a free moment. Each site and saddle is converged to 0.03 eV/Å on DFT's own forces, and each saddle's DFT curvature along its path is negative or nearly zero, unless a doubt says otherwise. Forces had an SCF tolerance of 1e-6 eV an atom, which is looser than the default. Each energy had the default, and the program's search for lower electronic states. In a magnetic slab that search keeps the order of the slab's moments.", "r²SCAN+rVV10": "Converged in the same way at its own lattice constant (-2.1%), with a cutoff of 510 eV. Its points began at RPBE's, and it had no search of its own for other sites or paths.", "search": "The learned potential PET-OMat-S v1.0.0, corrected to this case's 10 RPBE points, proposed the structures. From 6 unlike places it found 2 sites and traced 1 path between sites, and 5 exchanges with one surface atom, of which DFT followed the lowest if it came within about 0.6 eV of the hops. Every energy here is DFT's, but which sites a saddle joins, and the stability of each point in other directions, rest on that corrected potential. An exchange that DFT didn't follow can still end far below the adatom's lowest site.", "left_out": "The energies have no zero-point or thermal part, and no spin–orbit coupling. The cell is neutral, and the surface has no defects but those named."}, "known_errors": ["Against 87 measured barriers on flat faces, mostly of metals, r²SCAN+rVV10's median error is 26% (0.08 eV), more often too high than too low, which misses our mark of 20%. Between cases that share an adatom or a substrate and differ by over 0.1 eV, it has the right order in 169 of 186 pairs, with a mean error of 47% of the mean difference. The measurements have errors too, and those of different laboratories sometimes differ severalfold. On the 67 that all three have, the median errors are 25% in r²SCAN+rVV10, 26% in PBEsol and 19% in RPBE.", "Against 26 measured adsorption energies of metal atoms, nearly all on metals, r²SCAN+rVV10's median error is 26% (0.53 eV; always guessing the measured median gives 15%), and it binds too strongly in 21. That misses our mark of 10%.", "A harder search from other starts, begun on another potential, was made for 24 random cases of this sort. It changed none of 31 barriers by over 0.03 eV, and 2 more had a value in only one of the searches. Rearranged structures are only met by chance, and it met one over 0.1 eV below the usual search's lowest in 1 of those cases. In one its lowest site was 1.6 eV (20%) higher.", "In 15 random cases on flat metals, two more layers with a finer k-mesh and more vacuum changed barriers by a mean of 0.01 eV (2% of their mean size) and at most 0.03 eV, and adsorption energies by a mean of 0.04 eV (1% or less of their mean size) and at most 0.14 eV. In 1 case the larger cell gave no barrier. In one more the two cells' lowest sites were unlike structures, 2.8 eV apart.", "In 11 random cases on flat metals, a wider cell changed barriers by a mean of 0.01 eV (3% of their mean size) and at most 0.07 eV, and adsorption energies by a mean of 0.04 eV (1% of their mean size) and at most 0.11 eV. In one more the two cells' lowest sites were unlike structures, 1.1 eV apart."], "meanings": "An adsorption energy is from the clean slab and the free atom, and is negative where the atom binds. A barrier for hopping is the highest saddle on the lowest route that was found from the adatom's lowest site to a copy of it, less that site's energy. A structure counts as rearranged, and not as a site, if an atom of the slab has left its place, or if the adatom lies over 2 Å below where it would touch the slab from above (by covalent radii).", "energies_eV": {"barrier for hopping, in the easiest direction": {"RPBE": 0.035, "r²SCAN+rVV10": 0.04}, "adsorption energy": {"RPBE": -1.951, "r²SCAN+rVV10": -2.831}}, "rates_per_second": {"about": "At 25, 100, 250 and 400 °C, for crossing one copy of that saddle from the site that its barrier counts from, by transition-state theory with no tunnelling or recrossing. Every method takes RPBE's prefactors, which treat the adatom alone, on a held slab, as a quantum harmonic oscillator. The prefactors haven't been checked against measurements, and an error of 0.1 eV in a barrier changes a rate 49-fold at 25 °C and 5.6-fold at 400 °C.", "hopping, in the easiest direction": {"prefactor": "9.4e11, 9.4e11, 9.4e11, 9.4e11 (from vibrations of 1.3, 1.3 and 3.6 THz at the site, and 1.7 and 3.7 THz across the saddle)", "RPBE": "2.4e11, 3.2e11, 4.3e11, 5.2e11", "r²SCAN+rVV10": "2.0e11, 2.7e11, 3.9e11, 4.7e11"}}, "routes_in_RPBE": {"barrier for hopping, in the easiest direction": "Routes of this height span the whole plane. On the corrected potential one of them has 2 moves, of 1.4 and 1.4 Å, and advances by (-2.5, 0.0) Å."}, "sites_and_saddles_in_RPBE": {"lowest site": {"place": "an hcp hollow (above an atom of the second layer)", "nearest_neighbours_A": "3 Co at 2.66", "height_over_the_clean_slab's_outermost_atom_A": 2.22, "most_displaced_atom_of_the_slab": "Co, by 0.02 Å", "adatom's_Bader_charge_e": -0.01, "adatom's_Hirshfeld_moment_muB_along_the_top_layer's": 0.0, "change_in_the_work_function_eV": -0.52, "atoms_around_the_adatom_A": "Ag 0.00 0.00 0.00; Co 0.00 1.47 -2.22; Co -1.27 -0.73 -2.22; Co 1.27 -0.73 -2.22; Co -2.51 1.45 -2.21; Co 0.00 -2.90 -2.21; Co 2.52 1.45 -2.21; Co 0.00 0.00 -4.19"}, "saddle of the hop": {"energy_over_the_lowest_site_eV": 0.035, "place": "a bridge", "nearest_neighbours_A": "2 Co at 2.60, 1 Co at 3.06, 1 Co at 3.09", "height_over_the_clean_slab's_outermost_atom_A": 2.23, "most_displaced_atom_of_the_slab": "Co, by 0.05 Å", "adatom's_Bader_charge_e": 0.0, "adatom's_Hirshfeld_moment_muB_along_the_top_layer's": 0.0, "change_in_the_work_function_eV": -0.51, "adatom's_rough_share_of_the_motion_along_the_path": 0.99, "atoms_around_the_adatom_A": "Ag 0.00 0.00 0.00; Co 0.63 -1.12 -2.26; Co -0.66 1.10 -2.26; Co 1.85 1.07 -2.20; Co -1.88 -1.09 -2.19; Co 3.13 -1.10 -2.23; Co 0.61 3.26 -2.23; Co -0.65 -3.28 -2.23; Co -3.17 1.08 -2.23"}, "other site 1": {"energy_over_the_lowest_site_eV": 0.005, "place": "an fcc hollow (above no atom of the second layer)", "nearest_neighbours_A": "3 Co at 2.67", "height_over_the_clean_slab's_outermost_atom_A": 2.23, "most_displaced_atom_of_the_slab": "Co, by 0.02 Å", "adatom's_Bader_charge_e": -0.01, "adatom's_Hirshfeld_moment_muB_along_the_top_layer's": -0.01, "change_in_the_work_function_eV": -0.51, "atoms_around_the_adatom_A": "Ag 0.00 0.00 0.00; Co -0.01 -1.46 -2.23; Co 1.26 0.74 -2.23; Co -1.27 0.74 -2.23; Co 2.50 -1.44 -2.22; Co -2.51 -1.44 -2.22; Co -0.01 2.90 -2.22"}}, "clean_surface": {"work_function_eV": {"RPBE": 4.75, "r²SCAN+rVV10": 5.11}, "top_layer's_d_band_centre_from_the_Fermi_level_eV": {"RPBE": {"Co": -1.36}}, "largest_Hirshfeld_moment_of_an_atom_muB": {"RPBE": 1.77, "r²SCAN+rVV10": 1.87}}, "free_atom": {"moment_muB": {"RPBE": 1.0, "r²SCAN+rVV10": 1.0}}, "run_times": ["r²SCAN+rVV10 relaxation of a bulk metal in the DFT code (2 atoms): 14 s on 8 vCPUs (AMD EPYC).", "r²SCAN+rVV10 relaxation of a clean slab (64 atoms): 1,000 s on 16 vCPUs (AMD EPYC).", "RPBE relaxation of a bulk metal in the DFT code (2 atoms): 13 s on 8 vCPUs (AMD EPYC).", "RPBE relaxation of a clean slab, 2 runs (64 atoms): 28 to 134 s each on 16 vCPUs (AMD EPYC).", "search for sites and paths on the learned potential PET-OMat-S v1.0.0 (65 atoms): 115 s on 8 vCPUs (AMD EPYC).", "RPBE single points that steer the search in the DFT code, 3 runs (65 atoms): 63 to 291 s each on 16 vCPUs (AMD EPYC, AMD EPYC 9755).", "search for sites and paths on the learned potential PET-OMat-S v1.0.0, corrected to the DFT points so far, 2 runs (65 atoms): 120 to 189 s each on 8 vCPUs (AMD EPYC, Intel Xeon).", "RPBE points that settle a minimum, and its search for lower states, in the DFT code, 2 runs (65 atoms): 159 to 648 s each on 16 vCPUs (AMD EPYC, Intel Xeon).", "RPBE points that settle a saddle, and its search for lower states, in the DFT code (65 atoms): 283 s on 16 vCPUs (Intel Xeon).", "RPBE single point of a clean slab, with the search for lower states, in the DFT code (64 atoms): 142 s on 16 vCPUs (AMD EPYC).", "RPBE states of a free atom in the DFT code (1 atoms): 10 s on 8 vCPUs (AMD EPYC).", "RPBE single points for the adatom's vibrations in the DFT code, 2 runs (65 atoms): 307 to 343 s each on 16 vCPUs (AMD EPYC 9755, Intel Xeon).", "r²SCAN+rVV10 single point of a clean slab, with the search for lower states, in the DFT code (64 atoms): 250 s on 16 vCPUs (AMD EPYC).", "r²SCAN+rVV10 states of a free atom in the DFT code (1 atoms): 31 s on 8 vCPUs (AMD EPYC).", "r²SCAN+rVV10 points that settle a minimum, and its search for lower states, in the DFT code, 2 runs (65 atoms): 348 to 862 s each on 16 vCPUs (Intel Xeon).", "r²SCAN+rVV10 points that settle a saddle, and its search for lower states, in the DFT code (65 atoms): 804 s on 16 vCPUs (AMD EPYC 9755)."]}